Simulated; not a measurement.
{"formula": "Y3NiAg2In3", "space_group": "P-62m", "property": "optical response and colour of a metal", "method": {"name": "r²SCAN", "program": "dft", "known_error": "In our tests on 21 metals, its reflectance near 633 nm missed the measured one by 4 percentage points in the median, but by 19 to 28 in copper, TiN and AuAl₂, and in an earlier test by 38 in VN."}, "notes": ["The spectrum is that of independent particles, without local fields or spin–orbit coupling. The free electrons' damping isn't calculated, but taken as 0.1 eV. The transitions between bands are smeared by 0.1 eV, and their lifetimes, which would smooth peaks and dips, are left out.", "A reflectance is a flat surface's at normal incidence, and the colour is that of its mirror reflection in daylight. They and ε are means over polarisations. The film is free-standing and has that mean ε, and the sunlight is AM1.5G. The sphere is far smaller than the wavelength, and a value for a range is a mean over photon energy. The dip is the lowest clear local minimum from 390 to 750 nm, and its place is only rough.", "r²SCAN puts the filled d bands of Ag too high, so any transitions from them begin too low, in a true metal by some tenths of an eV.", "The lowest plasmon is taken as the first energy at which ε₁ rises through zero with an ε₂ under 2, or under 5 if that zero is sharp. The strongest peak of energy loss can lie far higher. Over 8 eV ε₁ often grazes zero, so the plasmon can be many eV wide, and another zero could have counted. Its energy hasn't been tested against measurement."], "values": {"unscreened_plasma_energy_of_free_electrons_eV": 3.64, "least_unscreened_plasma_energy_over_polarisations_eV": 2.69, "polarisation_of_plasmon_and_onset": "along c", "lowest_plasmon_eV": 12.6, "interband_onset_eV": null, "reflectance_percent": {"450 nm": 45, "550 nm": 50, "633 nm": 56, "650 nm": 55}, "permittivity_at_633_nm": {"ε1": -0.46, "ε2": 19}, "dip_in_reflectance": {"wavelength_nm": 420, "reflectance_percent": 44}, "interband_ε2": {"0.5 eV": 33, "0.75 eV": 39, "1 eV": 27, "1.25 eV": 23, "1.5 eV": 27, "2 eV": 19, "3 eV": 14, "5 eV": 6.5}, "plasmonic_quality_−ε1/ε2_at_633_nm": 0.02, "colour_CIELAB": {"L*": 77, "a*": 3, "b*": 6, "C*": 7}, "sunlight_absorbed_by_an_opaque_piece_percent": 44, "daylight_through_a_10_nm_film_percent": 28, "width_of_hyperbolic_range_eV": 0.0, "absorption_of_a_small_sphere_in_water_um2_per_um3": {"400 to 700 nm": 17, "700 to 1350 nm": 5.6}, "mean_interband_ε2_from_800_to_2500_nm": 31}, "structure": {"cell": {"a": 7.658, "c": 3.91}, "sites": [["Y", "3f", 0.3991, 0, 0], ["Ni", "1a", 0, 0, 0], ["Ag", "2d", "1/3", "2/3", 0.5], ["In", "3g", 0.7549, 0, 0.5]], "relaxed_in": "r²SCAN", "starting_structure": "a calculated one from the Open Quantum Materials Database"}, "ground_state": {"method": "r²SCAN", "program": "dft", "energy_above_hull_meV_per_atom": 0, "magnetic_order": "none"}, "notes_on_the_results": {"notes": ["The free electrons' plasma energy is 3.64 eV (2.7 across c and 5.0 along c). The plasmon is given for light polarised along c, where the crystal conducts best. That polarisation's ε₁ first rises through zero at 1.21 eV, but with an ε₂ of 18 that is too damped to count as a plasmon. The lowest zero that is sharp, or has little loss, is the plasmon at 12.60 eV.", "Up to 8 eV, the mean ε₂ of the transitions between bands has local peaks of 47 at 0.6 eV and 16 at 3.2 eV. For light polarised along c, the ε₂ of the transitions between bands is already over 1 at 0.3 eV, the lowest energy that is looked at, so no onset is given. A clear window, in which it stays under 1 just above the plasmon, is looked for only where the plasmon lies under 5 eV.", "At 633 nm, by axis, ε is 3.4 + 22i across c and −8.1 + 14i along c. Depending on the polarisation, it reflects 53% across c and 62% along c, a contrast of 9 points.", "The absorption of a small sphere of it in water has no strong, clear peak between 0.5 and 5 eV, but rises to 79 μm² per μm³ by 5 eV. The sphere's plasmon needs ε₁ near −3.5 and a small ε₂.", "From 1.53 eV to 2.04 eV, ε₁ is negative for one polarisation and positive for another, and that is the widest of several such stretches. But to count as hyperbolic it has to be larger in size than ε₂ in both, and no such range is 0.05 eV wide. Within that stretch it comes nearest at 1.88 eV, where ε is 4.2 + 20i across c and −9.8 + 16i along c."]}, "run_times": {"this_property": ["r²SCAN single point with independent-particle optics (9 atoms, 396 k-points, 143 bands, k·p interpolation between the k-points): 1.9 min on 4 vCPUs (AMD EPYC)."]}}